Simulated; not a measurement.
{"molecule": "BOBr", "what": "The cross section and rate for the ionisation of bromooxoboron by electrons, with its polarisability, in the gas", "formula": "BBrO", "about": "Each species is calculated as one molecule in vacuum, in its lowest form found. Molecules are chosen to fill series, and some have never been made.", "series": ["The ions of MOBr, in the gas", "The ions of B(O)X, in the gas"], "method": {"structure": "The lowest form found of the neutral, a singlet, from starts that the learned potential OrbMol-v2 proposed. It was relaxed in ωB97X-D3(BJ), in PySCF.", "cross_section": "The binary-encounter-Bethe (BEB) model of Kim and Rudd (Phys. Rev. A 50, 3954), a formula with no fitted constant, on the binding and kinetic energies of Hartree–Fock orbitals from PySCF 2.15.1. Those are in def2-TZVP. The level with the largest share (91%) of the orbital that ωB97X-D3(BJ)'s ion lacks is moved to ωB97M-V's vertical ionisation energy, as is any that lies above that, and the others keep Hartree–Fock's energies, which are often too deep. The rates depend strongly on those levels, so they're rougher than the peak. It's the total over all the ions that a collision gives, but leaves out excitation followed by autoionisation. Orbitals of like energies are listed together. Atoms beyond Ne have that basis uncontracted, and SBKJC core potentials, after Huo and Kim (Chem. Phys. Lett. 319, 576). Ionisation from those cores is left out.", "on_G₀W₀'s_levels": "The same sum, on ωB97X-D3(BJ)'s orbitals in that basis, with their binding energies from PySCF's G₀W₀ (density-fitted, by analytic continuation), and with no level moved. Each estimates a band of the photoelectron spectrum, without spin–orbit coupling, though beyond about 20 eV a real band often breaks up into satellites. Levels that DFT puts deeper than 40 eV only keep DFT's energies, and are marked so. A level's make-up is Löwdin's, in the free atoms' orbitals.", "dipole_and_polarisability": "ωB97M-V without its VV10 term, in PySCF, with all electrons in x2c-TZVPPall and diffuse functions. The polarisability is the electronic part alone, from the dipole in small static fields."}, "checks_against_measurements": ["On 13 measured peak cross sections of main-group molecules (etchants, CO2 and halides of Si, Ga, Ge and Sn), BEB on Hartree–Fock's levels is off by a mean of 1.54 Å² (20.6%), and it misses the limits that were set beforehand (20% in values, 50% in their differences, and 85% of those with the right sign). Its mean signed error is -9.8%, and its largest is 3.71 Å². Its differences between related molecules are 38% off, and 10 of the 11 that are clearly not zero have the right sign. On those 13, BEB on G₀W₀'s levels is off by 22.7%, and misses the limits too. On 7 more (alcohols, oxides of nitrogen and C2H2), which are too few to judge, the two are off by 12.5% and 20.6%, or 16.1% and 19.5% with a rough value for SiMe4.", "The rates, and the cross sections away from the peak, aren't checked.", "On 240 measured photoelectron bands up to 20 eV, of 50 small closed-shell molecules with no metal (matched in order), G₀W₀ is off by a mean of 0.24 eV (1.6%) and at most 1.0 eV, which passes the limit of 3% that was set beforehand. On 58 measured first bands of closed shells, many with heavy atoms, G₀W₀ is off by a mean of 0.15 eV (1.3%) and at most 0.5 eV, which passes the limit of 3% that was set beforehand. Radicals' aren't checked.", "On 16 measured polarisabilities (of hydrides, halides, three metallocenes and OsO4), ωB97M-V is off by a mean of 0.31 Å³ (3.6%), which passes the limit of 6% that was set beforehand, as do its trends. It had no case like this one, so this counts as unchecked."], "vertical_ionisation_energy_eV": {"ωB97M-V": 12.12, "PBE0-D3(BJ)": 11.94, "r²SCAN-D4": 11.83, "B2GP-PLYP-D3(BJ)": 12.32, "CCSD(T)": 12.24}, "Hartree–Fock_orbitals_[binding_eV,kinetic_eV,electrons]": [[12.8, 29.0, 4, "moved to the ionisation energy"], [14.8, 40.9, 4], [16.5, 41.3, 2], [17.7, 49.6, 2], [30.3, 14.5, 2], [36.3, 77.3, 2], [209.4, 296.5, 2], [559.5, 794.5, 2]], "BEB_cross_section_Å²": {"15 eV": 0.529, "20 eV": 1.92, "30 eV": 3.97, "50 eV": 5.73, "70 eV": 6.17, "100 eV": 6.08, "200 eV": 4.9, "500 eV": 2.91, "1000 eV": 1.77}, "its_peak": {"eV": 78, "Å²": 6.2}, "BEB_rate_coefficient_for_Maxwellian_electrons_m³_per_s": {"kT = 2 eV": {"value": 7.3e-17, "with_the_methods'_highest_and_lowest_ionisation_energies": [6.6e-17, 8.6e-17]}, "kT = 3 eV": {"value": 8.1e-16, "with_the_methods'_highest_and_lowest_ionisation_energies": [7.5e-16, 9e-16]}, "kT = 5 eV": {"value": 6.5e-15, "with_the_methods'_highest_and_lowest_ionisation_energies": [6.2e-15, 6.9e-15]}, "kT = 10 eV": {"value": 3.9e-14, "with_the_methods'_highest_and_lowest_ionisation_energies": [3.8e-14, 4e-14]}}, "on_G₀W₀'s_levels": {"G₀W₀_levels_[binding_eV,kinetic_eV,electrons,make-up]": [[12.3, 34.7, 4, "63% Br 4p, 36% O 2p"], [14.0, 36.5, 4, "42% O 2p, 30% Br 4p"], [15.0, 62.8, 2, "75% O 2p"], [16.5, 29.8, 2, "58% Br 4p"], [26.2, 14.8, 2, "78% Br 4s"], [31.0, 78.7, 2, "69% O 2s"], [188.6, 296.0, 2, "99% B 1s", "DFT's"], [523.1, 793.8, 2, "100% O 1s", "DFT's"]], "BEB_cross_section_Å²": {"15 eV": 0.528, "20 eV": 2.06, "30 eV": 4.23, "50 eV": 6.13, "70 eV": 6.59, "100 eV": 6.48, "200 eV": 5.21, "500 eV": 3.09, "1000 eV": 1.88}, "its_peak": {"eV": 78, "Å²": 6.61}, "BEB_rate_coefficient_for_Maxwellian_electrons_m³_per_s": {"kT = 2 eV": 7.1e-17, "kT = 3 eV": 8.3e-16, "kT = 5 eV": 6.8e-15, "kT = 10 eV": 4.1e-14}, "agreement": "Its first level, at 12.30 eV, is 1% above ωB97M-V's vertical ionisation energy without its spin–orbit shift. Its peak is 7% above that on Hartree–Fock's levels, and its rate at kT = 3 eV is 2% above theirs."}, "in_ωB97M-V": {"dipole_moment_D": 3.03, "mean_polarisability_Å³": 5.31}, "atoms_in_ωB97X-D3(BJ)_Å": "B 0.000 0.000 0.000; O 1.126 -0.104 0.414; Br -1.721 0.158 -0.632", "run_times": ["ωB97X-D3(BJ) relaxations of a neutral species, with its vibrations, and its single points in four functionals and with spin–orbit coupling, and its ions at that structure, its Hartree–Fock orbitals and its dipole in small fields, in PySCF (3 atoms): 86 s on 4 vCPUs (AMD EPYC).", "ωB97X-D3(BJ) single points of a neutral and its cation, with the neutral's Hartree–Fock orbitals and G0W0 levels, in PySCF (3 atoms): 17 s on 4 vCPUs (AMD EPYC)."]}